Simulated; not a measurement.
{"material": "amorphous SiO₂/largely crystalline HfO₂ with an oxide layer of 75% Y and 25% Lu", "family": "dipole layers between amorphous silica and largely crystalline hafnia", "design": {"dopant": "Y", "codopant": "Lu", "share": 25}, "added_cations_1e14_per_cm2": {"Lu": 1.81, "Y": 5.44}, "method": "Learned potentials made this structure. NEP89 quenched the two films, and PET-MAD relaxed them, and then, with every mass set to 25 u, melted the middle of the stack at 5000 K, held it at 3200 K for 4.5 ps, cooled it to 1400 K in 9 ps and then to 100 K, and relaxed it. r²SCAN at 500 eV (PAW, Γ point, dipole correction) then relaxed it for up to 12 steps, towards 0.12 eV/Å. Atoms tagged 0 stayed where the potentials put them, and those tagged 2 moved as one body. The undoped stacks' and crystalline oxides' values were calculated beforehand in the DFT code, with the same PAW files. A threshold shift is the vacuum step of a blank, which is the same stack with a layer of HfO₂, less this stack's.", "check_against_measurements": "This method missed its check: for six elements, differences between mean shifts were 0.32 V off, where 0.25 was allowed and predicting no change gives 0.44. That supports a large change's direction, and not its size. The other quantities are unchecked. No measured shift was compared for Lu. Measured with Y alone, in other stacks: −0.14 V for 0.1 nm of its oxide, and −0.22 V for 0.7 nm (Zheng et al., IEEE Transactions on Electron Devices, 2022).", "limits": "There is no silicon channel, gate metal or fixed charge, and the layer was put at the interface by hand. The potentials have no explicit long-range electrostatics. PET-MAD's energies favour large dipoles more than r²SCAN's do, so it probably exaggerates differences between layers. The slab's free faces can set its gap. The melt's height is fixed by an assumed volume for each oxide, which the added thickness mostly repeats.", "note": "This is one small glass. Its step scatters from glass to glass by 0.6 to 1.2 V, depending on the layer, so only the mean of many is a prediction. A state's shares are as the DFT code divides it among the atoms, and another division would give other shares.", "zero_of_the_shifts": "The blank only adds HfO₂ to HfO₂, which should shift nothing, yet its vacuum step lies 0.26 ± 0.05 V from that of the stack with no layer, for an unknown cause. So the zero of these shifts is unsure by about that much, and those from the blank were mostly more negative than the measured ones.", "threshold_shift_of_all_cells_V": {"mean": -0.288, "standard_error": 0.077, "cells": 128, "mean_from_the_stack_with_no_layer": -0.024}, "r2SCAN": {"vacuum_step_hafnia_less_silica_eV": -2.289, "slab_gap_eV": 3.676, "highest_filled_state_shares": {"O": 0.94, "Si": 0.02, "Hf": 0.0, "Y": 0.01, "Lu": 0.02}, "lowest_empty_state_shares": {"O": 0.39, "Si": 0.0, "Hf": 0.6, "Y": 0.0, "Lu": 0.0}, "threshold_shift_V": 0.286, "largest_force_left_eV_per_angstrom": 0.074, "dopants": {"Lu": {"effective_coordination_number": 5.93, "oxygen_bond_angstrom": 2.271, "share_of_its_oxygens_on_Si": 0.5, "share_of_its_oxygens_on_Hf": 0.79}, "Y": {"effective_coordination_number": 5.69, "oxygen_bond_angstrom": 2.282, "share_of_its_oxygens_on_Si": 0.5, "share_of_its_oxygens_on_Hf": 0.58}}, "Si_O_Si_bridges": 39, "oxygens_on_one_Si": 18, "O_O_bonds": 0}, "structure_from_the_learned_potentials": {"cell_angstrom": [10.5, 10.5, 30.0], "elements": "O O Si O Si Si Si O O O O Si O O O O O O O Si O Si O Si O Si Si O O Si O Si O O O O O Si O O Si O Si Si O O Si O O O O Si Si O O O Si O Si O O O O O O O O Si O Si Si O Hf O O Hf O Hf O O Hf O Hf O O O O O Hf Hf O O Hf O O O O Hf O O Hf O O O O O O O Hf Hf O O O O Hf O Hf O Hf Hf O O Hf Hf Hf O O Hf O O Hf O Hf O O O O Hf O Hf O O O O O Y Y O Y O Y O Lu O O Lu O O O Y O O Y O", "tags": "01110001101101101001010101101101101111000100010111111011000110001001110122111111122221211221121121211211112212212122222112221121222221112211212111111111111111111111", "positions_angstrom": [[1.367, 3.552, 9.26], [0.074, 4.979, 11.189], [6.953, 4.752, 9.742], [3.06, 4.549, 14.132], [2.68, 0.043, 7.465], [1.785, 3.06, 7.764], [7.221, 2.867, 6.149], [4.559, 8.886, 13.414], [8.941, 9.712, 11.306], [1.906, 1.447, 7.697], [6.158, 9.952, 11.534], [5.248, 8.698, 11.982], [5.672, 4.278, 8.852], [0.967, 7.585, 16.973], [6.396, 7.576, 12.188], [3.459, 10.0, 8.811], [6.356, 3.311, 15.302], [0.466, 3.497, 6.839], [2.461, 7.602, 8.791], [2.626, 3.547, 17.568], [6.526, 1.433, 5.748], [10.002, 8.123, 17.411], [8.234, 2.994, 7.501], [7.526, 10.267, 10.725], [9.153, 5.465, 6.771], [6.702, 6.024, 12.381], [9.966, 10.308, 15.499], [6.089, 9.77, 6.982], [8.991, 1.082, 15.313], [4.907, 9.648, 14.789], [8.081, 5.749, 9.09], [10.268, 8.873, 10.94], [10.132, 2.41, 10.902], [5.876, 3.805, 6.362], [0.942, 8.901, 12.058], [9.696, 7.349, 10.868], [6.165, 5.382, 11.018], [0.78, 3.549, 10.796], [10.291, 7.312, 8.084], [7.688, 7.738, 7.56], [4.943, 3.433, 7.673], [10.277, 9.374, 14.227], [8.811, 6.591, 7.892], [9.366, 3.856, 6.619], [3.839, 0.305, 6.318], [4.022, 8.396, 10.944], [5.399, 0.698, 6.714], [1.915, 3.352, 11.937], [8.336, 2.779, 12.856], [6.176, 5.445, 13.787], [1.956, 7.784, 14.452], [9.817, 6.164, 11.944], [8.545, 2.544, 11.301], [5.242, 8.067, 8.772], [7.944, 3.692, 10.362], [0.508, 4.193, 14.146], [3.756, 8.474, 9.343], [8.5, 3.417, 5.23], [6.584, 8.789, 8.149], [2.086, 2.05, 14.278], [8.34, 5.732, 12.54], [1.533, 9.385, 7.169], [3.312, 3.668, 7.462], [7.314, 9.8, 9.198], [6.325, 9.26, 15.477], [0.505, 9.265, 9.562], [5.182, 1.82, 7.904], [0.762, 8.281, 13.549], [7.678, 1.328, 10.736], [1.883, 3.466, 13.584], [1.046, 8.33, 8.348], [0.0, 6.795, 13.301], [8.415, 9.6, 23.236], [4.917, 0.535, 24.763], [0.783, 0.326, 16.3], [1.565, 0.323, 19.487], [8.437, 1.568, 20.922], [1.238, 5.398, 19.411], [8.426, 9.02, 21.025], [6.263, 1.099, 19.87], [10.098, 2.696, 20.676], [10.162, 5.468, 22.954], [1.41, 4.348, 23.24], [3.165, 0.212, 22.952], [3.163, 5.459, 22.945], [9.97, 6.332, 19.592], [10.165, 0.217, 22.944], [3.51, 1.122, 19.802], [3.06, 7.894, 17.08], [6.664, 6.935, 24.336], [1.412, 0.534, 24.764], [1.502, 6.864, 20.936], [4.918, 10.322, 18.927], [1.41, 2.976, 24.714], [3.207, 4.046, 19.035], [8.052, 1.392, 17.782], [4.909, 2.977, 24.718], [4.933, 4.754, 15.335], [3.162, 2.933, 22.758], [6.871, 9.312, 18.918], [6.759, 2.918, 20.63], [8.412, 5.787, 24.77], [4.862, 8.127, 18.086], [1.443, 4.171, 21.05], [8.907, 6.942, 17.248], [1.39, 1.671, 20.973], [10.163, 8.19, 22.757], [6.663, 8.189, 22.753], [6.517, 8.03, 20.589], [10.164, 6.938, 24.342], [4.914, 5.786, 24.759], [4.84, 6.752, 20.717], [10.165, 2.941, 22.756], [10.271, 3.785, 19.0], [3.164, 6.932, 24.333], [3.164, 8.185, 22.749], [10.165, 1.684, 24.338], [6.665, 0.216, 22.946], [6.665, 1.682, 24.342], [3.118, 2.84, 20.716], [8.454, 4.089, 21.095], [8.415, 0.534, 24.764], [1.414, 9.599, 23.235], [3.164, 1.682, 24.342], [10.281, 7.987, 20.67], [4.904, 3.762, 21.129], [8.413, 8.229, 24.71], [3.202, 7.908, 20.51], [4.913, 8.227, 24.707], [8.416, 2.976, 24.712], [4.913, 4.344, 23.239], [6.665, 5.464, 22.948], [8.414, 4.351, 23.242], [1.348, 9.426, 21.01], [2.847, 9.34, 18.831], [6.564, 3.99, 18.991], [1.416, 8.228, 24.708], [4.915, 9.598, 23.236], [4.867, 9.298, 20.954], [8.216, 0.303, 19.373], [1.416, 5.786, 24.766], [8.988, 4.006, 16.482], [6.659, 2.937, 22.761], [1.933, 2.08, 17.785], [9.192, 9.264, 16.544], [6.843, 7.848, 17.067], [6.713, 1.267, 15.929], [3.55, 6.26, 16.118], [8.433, 5.045, 18.364], [4.908, 0.748, 14.612], [10.085, 2.262, 17.105], [6.031, 5.767, 16.784], [5.102, 5.583, 18.85], [2.86, 6.626, 18.863], [3.817, 3.382, 16.513], [1.552, 5.806, 15.185], [7.021, 6.662, 19.27], [3.638, 9.368, 15.818], [10.21, 1.084, 19.183], [8.277, 4.124, 14.437], [1.508, 4.683, 17.251], [4.976, 0.8, 17.296], [3.024, 1.092, 15.87], [10.184, 8.942, 18.857]]}, "structure_after_r2SCAN": {"cell_angstrom": [10.5, 10.5, 30.0], "elements": "O O Si O Si Si Si O O O O Si O O O O O O O Si O Si O Si O Si Si O O Si O Si O O O O O Si O O Si O Si Si O O Si O O O O Si Si O O O Si O Si O O O O O O O O Si O Si Si O Hf O O Hf O Hf O O Hf O Hf O O O O O Hf Hf O O Hf O O O O Hf O O Hf O O O O O O O Hf Hf O O O O Hf O Hf O Hf Hf O O Hf Hf Hf O O Hf O O Hf O Hf O O O O Hf O Hf O O O O O Y Y O Y O Y O Lu O O Lu O O O Y O O Y O", "tags": "01110001101101101001010101101101101111000100010111111011000110001001110122111111122221211221121121211211112212212122222112221121222221112211212111111111111111111111", "positions_angstrom": [[1.367, 3.552, 9.26], [0.051, 4.957, 11.166], [6.954, 4.751, 9.735], [3.049, 4.519, 14.097], [2.68, 0.043, 7.465], [1.785, 3.06, 7.764], [7.221, 2.867, 6.149], [4.548, 8.85, 13.411], [8.936, 9.711, 11.3], [1.906, 1.447, 7.697], [6.154, 9.941, 11.539], [5.243, 8.688, 11.977], [5.672, 4.278, 8.852], [0.938, 7.501, 16.985], [6.394, 7.569, 12.192], [3.459, 10.0, 8.811], [6.338, 3.26, 15.259], [0.466, 3.497, 6.839], [2.461, 7.602, 8.791], [2.611, 3.474, 17.536], [6.526, 1.433, 5.748], [9.966, 8.04, 17.395], [8.234, 2.994, 7.501], [7.517, 10.265, 10.722], [9.153, 5.465, 6.771], [6.69, 6.016, 12.371], [9.929, 10.241, 15.475], [6.089, 9.77, 6.982], [8.954, 1.016, 15.309], [4.894, 9.598, 14.789], [8.081, 5.749, 9.09], [10.258, 8.868, 10.933], [10.125, 2.384, 10.867], [5.876, 3.805, 6.362], [0.93, 8.878, 12.055], [9.681, 7.343, 10.852], [6.158, 5.373, 11.012], [0.764, 3.529, 10.779], [10.291, 7.312, 8.084], [7.688, 7.738, 7.56], [4.943, 3.433, 7.673], [10.199, 9.3, 14.202], [8.811, 6.591, 7.892], [9.366, 3.856, 6.619], [3.839, 0.305, 6.318], [4.016, 8.387, 10.945], [5.399, 0.698, 6.714], [1.893, 3.326, 11.92], [8.371, 2.772, 12.837], [6.154, 5.429, 13.774], [1.912, 7.763, 14.46], [9.794, 6.144, 11.914], [8.547, 2.534, 11.277], [5.242, 8.067, 8.772], [7.945, 3.695, 10.357], [0.502, 4.162, 14.135], [3.756, 8.474, 9.343], [8.5, 3.417, 5.23], [6.584, 8.789, 8.149], [2.092, 2.03, 14.264], [8.322, 5.72, 12.525], [1.533, 9.385, 7.169], [3.312, 3.668, 7.462], [7.314, 9.8, 9.198], [6.307, 9.211, 15.481], [0.505, 9.265, 9.562], [5.182, 1.82, 7.904], [0.728, 8.242, 13.534], [7.651, 1.328, 10.742], [1.872, 3.438, 13.562], [1.046, 8.33, 8.348], [-0.013, 6.755, 13.275], [8.393, 9.449, 23.209], [4.895, 0.385, 24.736], [0.762, 0.261, 16.246], [1.558, 0.235, 19.465], [8.431, 1.453, 20.884], [1.212, 5.309, 19.387], [8.403, 8.907, 21.02], [6.26, 0.966, 19.861], [10.082, 2.589, 20.639], [10.14, 5.317, 22.927], [1.388, 4.198, 23.213], [3.143, 0.061, 22.924], [3.141, 5.308, 22.918], [9.945, 6.243, 19.57], [10.143, 0.066, 22.916], [3.496, 1.027, 19.785], [3.04, 7.831, 17.066], [6.643, 6.784, 24.309], [1.391, 0.383, 24.737], [1.478, 6.756, 20.906], [4.903, 10.234, 18.901], [1.388, 2.825, 24.687], [3.189, 3.958, 19.007], [8.036, 1.324, 17.782], [4.888, 2.827, 24.691], [4.917, 4.699, 15.296], [3.14, 2.783, 22.731], [6.857, 9.21, 18.882], [6.738, 2.791, 20.597], [8.39, 5.637, 24.743], [4.839, 8.039, 18.061], [1.422, 4.064, 21.02], [8.872, 6.863, 17.222], [1.375, 1.57, 20.95], [10.141, 8.04, 22.73], [6.642, 8.038, 22.726], [6.494, 7.93, 20.553], [10.142, 6.787, 24.315], [4.892, 5.635, 24.732], [4.815, 6.656, 20.684], [10.143, 2.79, 22.729], [10.249, 3.698, 18.973], [3.143, 6.782, 24.306], [3.142, 8.034, 22.722], [10.143, 1.533, 24.311], [6.644, 0.066, 22.919], [6.643, 1.531, 24.314], [3.097, 2.744, 20.684], [8.432, 3.964, 21.073], [8.393, 0.384, 24.737], [1.392, 9.448, 23.208], [3.142, 1.532, 24.315], [10.259, 7.889, 20.645], [4.885, 3.629, 21.109], [8.391, 8.079, 24.682], [3.18, 7.804, 20.483], [4.891, 8.076, 24.68], [8.394, 2.825, 24.684], [4.891, 4.194, 23.212], [6.643, 5.313, 22.921], [8.392, 4.2, 23.214], [1.326, 9.314, 20.978], [2.824, 9.248, 18.807], [6.54, 3.881, 18.978], [1.394, 8.077, 24.681], [4.893, 9.448, 23.208], [4.842, 9.191, 20.93], [8.219, 0.191, 19.332], [1.394, 5.636, 24.738], [8.959, 3.926, 16.466], [6.637, 2.786, 22.733], [1.918, 2.01, 17.758], [9.178, 9.198, 16.532], [6.813, 7.762, 17.034], [6.686, 1.231, 15.928], [3.54, 6.202, 16.104], [8.401, 4.959, 18.347], [4.887, 0.699, 14.615], [10.063, 2.191, 17.08], [6.008, 5.682, 16.768], [5.076, 5.492, 18.813], [2.839, 6.541, 18.841], [3.802, 3.318, 16.48], [1.532, 5.763, 15.174], [6.996, 6.565, 19.244], [3.632, 9.312, 15.818], [10.21, 0.99, 19.148], [8.264, 4.09, 14.419], [1.491, 4.609, 17.223], [4.952, 0.746, 17.298], [2.994, 1.028, 15.844], [10.112, 8.854, 18.843]]}, "run_times": ["melt and quench of 2 cells with the learned potential PET-MAD, 64 runs (164 atoms): 2,551 to 5,134 s each on 4 vCPUs (AMD EPYC, Intel Xeon).", "r²SCAN relaxation, 128 runs (164 atoms): 140 to 786 s each on 16 vCPUs (AMD EPYC, Intel Xeon).", "HSE06 single point, 4 runs (164 atoms): 558 to 772 s each on 16 vCPUs (AMD EPYC)."]}